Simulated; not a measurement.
{"formula": "C12H7NO3", "space_group": "P-1", "property": "spin–orbit splittings at the band edges", "method": {"name": "r²SCAN with spin–orbit coupling", "program": "dft", "known_error": "In our tests on 11 semiconductors with no atom heavier than tellurium, r²SCAN's split-off energies were typically 5% under the measured ones (in Carrier and Wei, arXiv:cond-mat/0403409), while its gaps are usually too narrow, and its spin splittings have had only one test against measurement (Sakano et al., arXiv:1205.3005)."}, "notes": ["The bands, and so the gap, were made self-consistent with spin–orbit coupling, with no atom moved.", "The crystal has an inversion, which with time reversal keeps every level twofold, so no band's spins are split.", "Coordinates of k are in the reciprocal axes of the conventional cell.", "The remaining notes are on the crystal's structure and ground state.", "In a crystal of molecules, the gap in r²SCAN+rVV10 was typically 35 to 45% narrower than by G₀W₀ in our tests."], "structure": {"cell": {"a": 6.782, "b": 6.851, "c": 10.42, "alpha": 75.25, "beta": 85.83, "gamma": 69.08}, "sites": [["C", "2i", 0.0055, 0.1876, 0.3176], ["C", "2i", 0.0122, 0.6951, 0.2668], ["C", "2i", 0.0221, 0.2084, 0.1823], ["C", "2i", 0.0651, 0.7322, 0.0335], ["C", "2i", 0.1471, 0.6914, 0.1606], ["C", "2i", 0.15, 0.7417, 0.9025], ["C", "2i", 0.1524, 0.2215, 0.9831], ["C", "2i", 0.1956, 0.7829, 0.6314], ["C", "2i", 0.2023, 0.2586, 0.7551], ["C", "2i", 0.2916, 0.2139, 0.8802], ["C", "2i", 0.35, 0.7139, 0.8487], ["C", "2i", 0.3706, 0.7351, 0.7129], ["H", "2i", 0.0705, 0.6604, 0.367], ["H", "2i", 0.1411, 0.1517, 0.3797], ["H", "2i", 0.2196, 0.796, 0.526], ["H", "2i", 0.3129, 0.6567, 0.1778], ["H", "2i", 0.4592, 0.174, 0.8932], ["H", "2i", 0.4859, 0.6782, 0.9109], ["H", "2i", 0.4767, 0.2853, 0.3323], ["O", "2i", 0.2067, 0.1846, 0.1134], ["O", "2i", 0.2624, 0.2994, 0.5311], ["O", "2i", 0.4706, 0.7841, 0.3379], ["N", "2i", 0.3407, 0.2576, 0.642]], "relaxed_in": "r²SCAN+rVV10", "starting_structure": "a measured one from the Crystallography Open Database"}, "values": {"r²SCAN_gap_without_the_coupling_eV": 2.14, "r²SCAN_gap_with_the_coupling_eV": 2.14, "valence_top_at": "near k = (0.33, −0.13, 0.33)", "conduction_bottom_at": "Γ", "valence_spin_splitting_meV": 0, "valence_spin_splitting_coefficient_α_eV_Å": 0, "conduction_spin_splitting_meV": 0, "conduction_spin_splitting_coefficient_α_eV_Å": 0}, "ground_state": {"method": "r²SCAN+rVV10", "program": "dft", "energy_above_hull_meV_per_atom": 370, "magnetic_order": "none"}, "notes_on_the_results": {"notes": ["Without the coupling, neither edge is a threefold level that lies clear of the other bands, so no split-off energy is given.", "The remaining notes are on the crystal's structure and ground state.", "Its volume ends 7% smaller than in the measured structure from which it began. The calculation leaves out thermal and zero-point expansion."]}, "run_times": {"this_property": ["r²SCAN single point, 2 runs (46 atoms): 7 s (24 k-points) and 16 s (90 k-points) on 16 vCPUs.", "r²SCAN single point with band energies, 3 runs (46 atoms, 24 k-points): from 10 s (bands at 15 k-points) to 15 s (bands at 87 k-points) on 16 vCPUs, summing to 37 s.", "r²SCAN+SOC single point with band energies (46 atoms, 24 k-points, with a search for the band edges over many further k-points): 18 s on 16 vCPUs (AMD EPYC).", "Together these used 21 vCPU-minutes."]}}